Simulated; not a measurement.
{"formula": "Y3MnAlS7", "space_group": "P6_3", "property": "altermagnetism and spin splitting", "method": {"name": "r²SCAN", "program": "dft", "known_error": "Its classing of a given order agreed with a second analysis for all 137 antiferromagnets in our tests, and r²SCAN overstated the largest splitting by 40% in the one metal that we set against photoemission (Yang et al., arXiv:2405.12575)."}, "notes": ["A mean splitting is over a k-mesh with points where symmetry allows no splitting, which in our tests made it typically 5% too low, and can hide most of a small one.", "The search can miss an order that alternates from cell to cell, which would be no altermagnet. In our tests on 166 altermagnets that such a search had put below all other sorts of order, a missed one cut that lead by over 25% in a quarter of them, and lay below the altermagnet in two.", "The remaining notes are on the crystal's structure and ground state.", "r²SCAN can choose the wrong magnetic order, or give one to a crystal that really has none."], "caution": "The crystal's structure or ground state is in some doubt; see the notes after the results.", "values": {"is_altermagnet": true, "largest_spin_moment_within_a_sphere_μB": 4.18, "wave_type": "g", "mean_splitting_in_the_top_1_eV_of_filled_states_eV": 0.015, "mean_splitting_in_the_bottom_1_eV_of_empty_states_eV": 0.022, "largest_splitting_in_those_filled_states_eV": 0.062, "is_clearly_below_other_sorts_of_order": false, "best_other_order_less_best_altermagnet_meV_per_magnetic_atom": 0.1}, "structure": {"cell": {"a": 9.683, "c": 6.147}, "sites": [["Y", "6c", 0.1514, 0.3799, 0], ["Mn", "2a", 0, 0, 0.3217], ["Al", "2b", "1/3", "2/3", 0.424], ["S", "2b", "1/3", "2/3", 0.7874], ["S", "6c", 0.0933, 0.5733, 0.2681], ["S", "6c", 0.1042, 0.2425, 0.5874]], "relaxed_in": "r²SCAN", "starting_structure": "a calculated one from the Materials Project"}, "ground_state": {"method": "r²SCAN", "program": "dft", "energy_above_hull_meV_per_atom": 12, "magnetic_order": "antiferromagnetic"}, "notes_on_the_results": {"notes": ["In the calculated order, spins are opposed in all of the Mn–Mn pairs at 3.07 Å. The real crystal's pattern can be another.", "It is an altermagnet, of g-wave type. No translation or inversion takes one spin's atoms to the other's, but a sixfold screw rotation does. So the two spins' bands are split, with a sign that changes across four surfaces through Γ. Of the orders that were searched, the best that isn't an altermagnet lies within 0.5 meV per Mn of it, which is too close to rank. That compares the best order of each sort on the structure and k-points of the search's rougher runs, and so leaves out what each gains by relaxing. Some planes of its magnetic atoms lie 8.4 Å apart, and with the spins reversed in every other period across those it would be no altermagnet. With no atom moved, that order lies within 0.5 meV per Mn of it, which is too close to rank. The energy that is given for the best other order counts that one too.", "The splittings leave out spin–orbit coupling, and are between each band and the same band of the other spin at its k-point. The largest splitting found in the top 1 eV of the filled states is 0.062 eV, between −0.10 and −0.04 eV from the valence top, at a point near k = (0.3, 0, 0.36). Bands are paired in order of energy, which understates a splitting where they cross. Here k is in the reciprocal axes of the conventional cell.", "The remaining notes are on the crystal's structure and ground state.", "Without a U, the gap in r²SCAN of a compound with moments on an open d shell can be several times too narrow."]}, "run_times": {"this_property": ["r²SCAN single point, 2 runs (spin-polarised): 21 s (24 atoms, 4×4×4 k-mesh) and 98 s (48 atoms, 32 k-points) on 16 vCPUs (AMD EPYC)."]}}